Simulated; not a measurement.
{"formula": "K2FeF5", "space_group": "C2/m", "property": "magnetic ordering temperature, exchange couplings and magnons", "method": {"name": "r²SCAN+U (U = 2.5 eV on Fe) fit to collinear orders' energies, with a classical Monte Carlo", "program": "The DFT code and UppASD 6.0.2", "known_error": "On oxides and fluorides with a U it was mostly too low, and came within a quarter of the measured ordering temperature for 7 of 9 in our first test but only 1 of 11 in a second, where it gave 0.1 to 2 times the measured one, and it was far too high for a ferromagnetic iodide."}, "notes": ["The couplings are from the energies of collinear orders, with the relaxed crystal held. 16 runs were made, in cells of up to 32 atoms. The k-meshes have 24 to 48 points.", "The magnons are from linear spin-wave theory without anisotropy.", "The Curie–Weiss temperature is much rougher than an ordering temperature, and can have the wrong sign where couplings compete.", "A coupling's neighbours are the number of such pairs that an atom of its first site has, on average.", "With the same couplings, quantum spins S would have mean-field and Curie–Weiss temperatures (S + 1)/S times as large as these classical ones.", "With a U the couplings and magnons may still be too strong. Classical spins order too low, which can hide that in the temperature.", "The remaining notes are on the crystal's structure and ground state.", "In our tests on five chlorides and bromides, the gap in r²SCAN with a U was up to 1.5 eV too narrow. We have tested no fluoride, whose gap may be several eV too narrow.", "r²SCAN+U can choose the wrong magnetic order, or give one to a crystal that really has none."], "caution": "Some of these results are doubtful; see the notes after them.", "structure": {"cell": {"a": 13.051, "b": 5.716, "c": 7.259, "beta": 118.4}, "sites": [["K", "4i", 0.0276, 0, 0.7542], ["K", "4i", 0.3329, 0, 0.7282], ["Fe", "4i", 0.313, 0, 0.2224], ["F", "4e", 0.25, 0.25, 0], ["F", "4i", 0.1576, 0, 0.1937], ["F", "4i", 0.4438, 0, 0.1708], ["F", "8j", 0.1357, 0.2579, 0.5748]], "relaxed_in": "r²SCAN+U (U = 2.5 eV on Fe)", "starting_structure": "a measured one from the Crystallography Open Database"}, "values": {"neel_temperature_K": null, "mean_field_temperature_K": 150, "curie_weiss_temperature_K": -153, "model_keeps_the_order": true, "magnon_bandwidth_meV": 15, "fastest_magnon_speed_km_per_s": 6.6, "slowest_magnon_speed_km_per_s": 0.64, "mean_spins_with_what_they_induce_μB": {"Fe": 5.0}, "chief_couplings": [{"pair": "Fe–Fe", "distance_Å": 4.03, "neighbours": 2, "spins": "opposed", "J_meV": -19.5}, {"pair": "Fe–Fe", "distance_Å": 4.62, "neighbours": 1, "spins": "opposed", "J_meV": -0.08}, {"pair": "Fe–Fe", "distance_Å": 5.72, "neighbours": 2, "spins": "parallel", "J_meV": -0.22}, {"pair": "Fe–Fe", "distance_Å": 5.78, "neighbours": 2, "spins": "opposed", "J_meV": -0.04}, {"pair": "Fe–Fe", "distance_Å": 7.02, "neighbours": 1, "spins": "opposed", "J_meV": -0.03}, {"pair": "Fe–Fe", "distance_Å": 7.12, "neighbours": 4, "spins": "parallel", "J_meV": 0.0}, {"pair": "Fe–Fe", "distance_Å": 7.22, "neighbours": 1, "spins": "opposed", "J_meV": -0.01}]}, "measured": ["Measured on K2FeF5 (Pna21): Curie-Weiss temperature -125 K (powder, Curie-Weiss fit above 200 K).", "Measured on K2FeF5 (Pna21): Curie-Weiss temperature -125 K (approximate value)."], "ground_state": {"method": "r²SCAN+U", "program": "dft", "energy_above_hull_meV_per_atom": 0, "magnetic_order": "antiferromagnetic"}, "notes_on_the_results": {"notes": ["They are fitted to E = −Σ J e·e over pairs of unit vectors, so a positive J favours parallel spins. There are 7 couplings, out to 7.2 Å, which take in those of longer bonds. The fit misses the energies by 0.00 meV per spin, where those energies span 39 meV per spin.", "All of one atom's couplings add up to: Fe +38.7 meV. In such a sum each counts as positive where it favours this order. In the model, parallel spins lie 39 meV per spin above this order, with the structure held.", "In the model this order is stable against every small turn, so no spiral, canting or other order lies lower.", "In a classical Monte Carlo (UppASD) it orders at 15 K, against 150 K in mean field. Its couplings of over a twentieth of the strongest join the spins only into chains. The Monte Carlo's figure then rests on what little holds the order together, and on the shape of the sample that was simulated, so it isn't given as a value. Whether and where the real crystal orders would also depend on quantum fluctuations and on the anisotropy, which is left out."]}, "run_times": {"this_property": ["r²SCAN+U single point, 2 runs (16 atoms, 48 k-points, spin-polarised): 19 to 28 s each on 4 vCPUs (AMD EPYC).", "r²SCAN+U single point, 14 runs (32 atoms, spin-polarised): from 10 s (25 k-points) to 17 s (24 k-points) on 16 vCPUs (AMD EPYC), summing to 3.1 min.", "UppASD, classical Heisenberg Monte Carlo temperature scan with the model's ground state and spin waves (2 spins and 13 couplings per cell, supercells of some thousands of spins): 42 s on 16 vCPUs (AMD EPYC).", "Together these used 65 vCPU-minutes."]}}